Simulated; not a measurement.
{"formula": "LaBr3", "space_group": "P6_3/m", "property": "relaxed structure and ground state", "method": {"name": "HSEsol", "program": "dft", "in_general": "The crystal is relaxed with density functional theory in a plane-wave PAW code, using HSEsol, a hybrid of PBEsol with a quarter of exact exchange at short range, with spin. DFT starts from a learned potential's guess (PET-MAD or PET-OMat) where that lies near the starting structure, and from the starting structure too where the guess goes far. A few collinear magnetic orders are tried wherever a moment survives, and the relaxation keeps the starting symmetry unless such an order lowers it. All this is at 0 K, for perfectly ordered crystals, without zero-point energy, spin–orbit coupling, a Hubbard U or long-range dispersion forces. Here r²SCAN relaxes each crystal first and searches its magnetic orders. HSEsol then relaxes it again on a coarser k-mesh, and its energy is corrected to the usual mesh by the change that r²SCAN shows between the two. In HSE06, where we tested it, that leaves an error of about 2 meV per atom in an insulator, and up to 20 in a metal. Where both functionals give a crystal no moments and a gap of over 0.15 eV, and r²SCAN shows that the coarser mesh displaces its structure, that is corrected in the same way.", "caveats": ["HSEsol keeps HSE06's screening length, which HSE06's authors chose partly by its agreement with 13 solids' measured band gaps, and this crystal may have been among them."]}, "structure": {"cell": {"a": 7.954, "c": 4.453}, "sites": [["La", "2c", "1/3", "2/3", 0.25], ["Br", "6h", 0.3873, 0.0867, 0.25]], "relaxed_in": "HSEsol", "starting_structure": "a measured one from the Crystallography Open Database", "before_relaxation": {"space_group": "P6_3/m", "cell": {"a": 7.965, "c": 4.512}, "sites": [["La", "2c", "1/3", "2/3", 0.25], ["Br", "6h", 0.3851, 0.0863, 0.25]]}}, "values": {"volume_Å3_per_atom": 30.5, "density_g_per_cm3": 5.15, "formation_energy_eV_per_atom": -2.27, "band_gap_eV": 4.56, "least_direct_gap_eV": 4.56, "magnetic_order": "none"}, "measured": ["Measured at an unlisted temperature: a = 7.965 Å and c = 4.512 Å (Krämer et al., Zeitschrift für anorganische und allgemeine Chemie 575, 61, 1989; COD 1540318). The relaxed volume is 1.6% smaller. In the measured cell, the relaxed fractional coordinates put every atom within 0.02 Å of its measured place."], "notes_on_the_results": {"notes": ["Relaxed LaBr₃: space group P6_3/m, 8 atoms in the primitive cell, 30.50 Å³ per atom, 5.15 g/cm³", "Neighbours: La has 9 Br (6 at 3.06 and 3 at 3.15 Å) [LaBr₉ tricapped trigonal prism]. Br has 3 La (2 at 3.06 and 1 at 3.15 Å).", "Formation energy: −2.270 eV per atom, from double hcp La (space group P6_3/mmc) and solid Br₂ (space group Cmce).", "Magnetism: no moments.", "r²SCAN had relaxed the crystal to 31.84 Å³ per atom.", "Band gap (HSEsol): 4.56 eV, direct, at Γ. On this structure r²SCAN's gap is 3.68 eV, and direct."]}, "run_times": {"this_calculation": ["r²SCAN single point, 4 runs (8 atoms): from 5 s (45 k-points, spin-polarised) to 20 s (225 k-points) on 4 vCPUs, summing to 52 s.", "r²SCAN relaxation (8 atoms, 45 k-points, 5 steps): 6 s on 4 vCPUs (AMD EPYC 9R45).", "HSEsol relaxation (8 atoms, 16 k-points, 5 steps): 79 s on 16 vCPUs (AMD EPYC).", "r²SCAN single point with band energies, 2 runs (8 atoms, 45 k-points): 4 s (bands at 9 k-points) and 15 s (bands at 56 k-points) on 4 vCPUs.", "HSEsol single point with band energies (8 atoms, 45 k-points, bands at 2 k-points): 44 s on 16 vCPUs (AMD EPYC).", "Together these used 38 vCPU-minutes."]}}